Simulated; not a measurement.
{"material": "amorphous SiO₂/largely crystalline HfO₂ with an oxide layer of 50% Hg and 50% Yb", "family": "dipole layers between amorphous silica and largely crystalline hafnia", "design": {"dopant": "Yb", "codopant": "Hg", "share": 50}, "added_cations_1e14_per_cm2": {"Hg": 3.63, "Yb": 3.63}, "method": "Learned potentials made this structure. NEP89 quenched the two films, and PET-MAD relaxed them, and then, with every mass set to 25 u, melted the middle of the stack at 5000 K, held it at 3200 K for 4.5 ps, cooled it to 1400 K in 9 ps and then to 100 K, and relaxed it. r²SCAN in VASP at 420 eV (PAW, Γ point, dipole correction) then relaxed it for up to 12 steps, towards 0.12 eV/Å. Atoms tagged 0 stayed where the potentials put them, and those tagged 2 moved as one body. A threshold shift is the vacuum step of a blank, which is the same stack with a layer of HfO₂, less this stack's. The learned potential is poor for open 4f shells, so it melted Lu in place of Yb, and only the DFT relaxation tells the two apart. There Yb is trivalent, with its 4f electrons held in the core, so their levels are left out of the gap. Our DFT code has no PAW file of Eu, Gd or Yb with 4f in the core, so VASP calculated these cells. The undoped ones are our DFT code's.", "check_against_measurements": "This method missed its check: for six elements, differences between mean shifts were 0.32 V off, where 0.25 was allowed and predicting no change gives 0.44. That supports a large change's direction, and not its size. The other quantities are unchecked. No measured shift was compared for Hg. No measured shift was compared for Yb.", "limits": "There is no silicon channel, gate metal or fixed charge, and the layer was put at the interface by hand. The potentials have no explicit long-range electrostatics. PET-MAD's energies favour large dipoles more than r²SCAN's do, so it probably exaggerates differences between layers. The slab's free faces can set its gap. The melt's height is fixed by an assumed volume for each oxide, which the added thickness mostly repeats.", "note": "This is one small glass. Its step scatters from glass to glass by 0.6 to 1.2 V, depending on the layer, so only the mean of many is a prediction. A state's shares are of its weight inside VASP's PAW spheres, and another division would give other shares.", "zero_of_the_shifts": "The blank only adds HfO₂ to HfO₂, which should shift nothing, yet its vacuum step lies 0.26 ± 0.05 V from that of the stack with no layer, for an unknown cause. So the zero of these shifts is unsure by about that much, and those from the blank were mostly more negative than the measured ones.", "r2SCAN": {"vacuum_step_hafnia_less_silica_eV": -0.945, "slab_gap_eV": 2.511, "highest_filled_state_shares": {"O": 0.95, "Si": 0.0, "Hf": 0.05, "Hg": 0.0, "Yb": 0.0}, "lowest_empty_state_shares": {"O": 0.44, "Si": 0.0, "Hf": 0.06, "Hg": 0.46, "Yb": 0.04}, "threshold_shift_V": -0.999, "largest_force_left_eV_per_angstrom": 0.316, "dopants": {"Hg": {"effective_coordination_number": 2.67, "oxygen_bond_angstrom": 2.112, "share_of_its_oxygens_on_Si": 0.5, "share_of_its_oxygens_on_Hf": 0.6}, "Yb": {"effective_coordination_number": 5.05, "oxygen_bond_angstrom": 2.206, "share_of_its_oxygens_on_Si": 0.35, "share_of_its_oxygens_on_Hf": 0.65}}, "Si_O_Si_bridges": 41, "oxygens_on_one_Si": 14, "O_O_bonds": 0}, "structure_from_the_learned_potentials": {"cell_angstrom": [10.5, 10.5, 29.0], "elements": "O O O O O Si Si O Si Si Si Si O O O O O O Si O O O Si O Si Si O Si Si O O O O O O Si O O O O Si O O O O Si Si Si O O O Si Si Si O O O O O O O Si O O O Si O O Si Si O O Hf Hf O Hf Hf O Hf O O O O O Hf O O O O Hf O O Hf Hf Hf Hf Hf O Hf O O Hf Hf O O O O O O O O Hf O O Hf O Hf O O O O O Hf O O Hf O O O O O Hf O O O O Hf O Hf O O O Hf O Hg O O O Yb O O Hg Hg Hg Yb O Yb O O O O Yb", "tags": "111000101010110100111100010011000101110011101011010100111101110001110000212121122211121111122121111122212111222222222221211111122122211121121222111111111111111111", "positions_angstrom": [[7.916, 0.998, 9.928], [1.014, 7.893, 9.4], [7.243, 5.755, 11.83], [3.056, 2.138, 5.276], [9.836, 2.84, 7.568], [6.588, 8.017, 8.525], [8.777, 5.174, 11.526], [6.633, 6.939, 7.321], [2.586, 8.238, 9.202], [5.746, 5.693, 6.833], [5.297, 2.215, 11.321], [9.728, 3.36, 6.014], [9.279, 9.342, 10.482], [0.781, 8.064, 12.04], [7.892, 8.933, 8.37], [2.815, 1.096, 14.593], [4.562, 0.267, 6.443], [6.863, 2.815, 7.508], [5.933, 6.598, 11.327], [1.398, 9.156, 14.93], [4.371, 2.923, 12.403], [6.295, 7.248, 9.904], [1.737, 2.535, 6.109], [1.404, 1.349, 7.185], [3.181, 6.99, 6.688], [0.637, 6.372, 9.908], [0.522, 5.616, 8.518], [4.098, 9.515, 7.31], [10.068, 9.19, 11.912], [6.029, 7.808, 12.426], [2.936, 9.624, 8.461], [5.341, 8.984, 8.199], [10.031, 4.957, 6.139], [0.603, 10.452, 11.89], [1.696, 6.51, 6.287], [0.462, 1.483, 11.368], [3.15, 8.413, 10.712], [9.685, 0.401, 15.905], [3.284, 7.019, 8.323], [5.412, 4.876, 8.194], [2.364, 8.434, 12.143], [0.482, 1.626, 9.729], [4.548, 5.749, 11.406], [1.871, 3.975, 6.878], [1.584, 2.346, 12.059], [6.883, 3.196, 5.914], [3.014, 5.786, 12.002], [2.684, 9.997, 14.516], [3.531, 8.483, 6.187], [2.442, 4.809, 13.133], [0.426, 2.668, 5.153], [4.103, 4.627, 16.406], [5.512, 3.273, 8.308], [0.095, 1.511, 8.141], [9.677, 6.168, 10.59], [9.375, 5.401, 13.021], [1.904, 5.824, 10.798], [2.998, 7.158, 12.917], [6.562, 4.777, 5.784], [2.982, 9.68, 12.937], [9.456, 1.782, 11.929], [8.622, 10.157, 9.23], [9.449, 0.382, 8.043], [4.343, 6.039, 6.108], [8.344, 2.953, 5.306], [8.159, 2.181, 11.07], [5.474, 2.983, 9.884], [5.595, 5.243, 16.264], [0.892, 5.282, 6.979], [4.426, 1.811, 6.066], [4.299, 2.592, 7.49], [5.72, 2.302, 5.218], [7.495, 1.764, 23.416], [0.513, 8.154, 19.714], [2.242, 0.62, 23.836], [1.843, 5.809, 17.897], [3.994, 1.77, 23.416], [5.707, 9.515, 20.165], [4.0, 1.179, 16.556], [2.239, 5.874, 23.844], [0.491, 3.023, 21.837], [9.242, 8.313, 23.785], [5.886, 1.412, 15.647], [3.57, 4.562, 17.976], [3.897, 3.266, 19.6], [5.746, 0.62, 23.839], [4.975, 7.69, 18.02], [6.818, 2.177, 11.962], [10.47, 1.63, 18.679], [7.523, 3.238, 19.614], [7.459, 1.328, 19.298], [0.489, 5.549, 22.029], [3.989, 7.024, 23.414], [3.982, 8.708, 19.377], [9.242, 9.681, 22.307], [2.743, 2.837, 13.599], [7.547, 9.916, 19.487], [5.739, 4.045, 20.129], [9.315, 5.484, 17.287], [7.56, 9.129, 17.698], [9.239, 5.872, 23.847], [0.491, 1.766, 23.417], [5.743, 9.685, 22.311], [8.344, 3.542, 17.796], [5.741, 5.876, 23.843], [2.11, 9.549, 20.194], [1.996, 1.462, 16.971], [2.193, 4.473, 20.118], [7.494, 0.298, 22.019], [5.741, 3.062, 23.791], [9.242, 3.058, 23.799], [2.241, 9.687, 22.307], [2.238, 8.315, 23.78], [0.491, 8.275, 21.827], [7.492, 7.021, 23.416], [0.491, 0.302, 22.021], [9.241, 4.431, 22.324], [7.501, 3.021, 21.838], [5.738, 8.316, 23.786], [0.594, 6.416, 16.354], [3.992, 8.276, 21.828], [10.456, 6.483, 18.836], [0.585, 3.198, 19.732], [0.589, 4.158, 17.879], [2.418, 7.297, 19.102], [1.643, 0.437, 18.638], [9.395, 4.302, 15.646], [7.496, 8.27, 21.829], [3.991, 5.548, 22.031], [2.314, 1.94, 19.836], [3.995, 0.302, 22.023], [5.742, 4.436, 22.321], [2.243, 3.061, 23.791], [4.686, 2.184, 18.162], [0.548, 9.256, 18.025], [9.272, 4.045, 20.226], [0.49, 7.023, 23.413], [3.89, 3.243, 15.598], [6.7, 7.405, 17.056], [9.24, 0.615, 23.837], [9.349, 9.386, 20.182], [7.494, 5.548, 22.03], [2.239, 4.434, 22.32], [3.993, 3.024, 21.834], [4.092, 7.519, 15.321], [1.149, 3.26, 14.837], [8.69, 7.162, 15.858], [8.532, 3.767, 10.734], [0.49, 5.169, 14.491], [2.986, 5.775, 15.978], [4.797, 0.737, 10.904], [6.814, 3.406, 16.224], [7.726, 0.667, 15.758], [5.466, 9.631, 11.775], [10.24, 8.796, 16.118], [7.642, 6.09, 18.132], [7.856, 7.203, 13.803], [9.039, 8.816, 13.096], [6.277, 7.716, 15.101], [3.577, 10.221, 18.132], [3.955, 9.702, 15.496], [0.03, 2.43, 16.469]]}, "structure_after_r2SCAN": {"cell_angstrom": [10.5, 10.5, 29.0], "elements": "O O O O O Si Si O Si Si Si Si O O O O O O Si O O O Si O Si Si O Si Si O O O O O O Si O O O O Si O O O O Si Si Si O O O Si Si Si O O O O O O O Si O O O Si O O Si Si O O Hf Hf O Hf Hf O Hf O O O O O Hf O O O O Hf O O Hf Hf Hf Hf Hf O Hf O O Hf Hf O O O O O O O O Hf O O Hf O Hf O O O O O Hf O O Hf O O O O O Hf O O O O Hf O Hf O O O Hf O Hg O O O Yb O O Hg Hg Hg Yb O Yb O O O O Yb", "tags": "111000101010110100111100010011000101110011101011010100111101110001110000212121122211121111122121111122212111222222222221211111122122211121121222111111111111111111", "positions_angstrom": [[7.997, 0.989, 9.974], [1.002, 7.919, 9.356], [7.231, 5.708, 11.769], [3.056, 2.138, 5.276], [9.836, 2.84, 7.568], [6.588, 8.017, 8.525], [8.767, 5.166, 11.424], [6.633, 6.939, 7.321], [2.582, 8.233, 9.184], [5.746, 5.693, 6.833], [5.404, 2.24, 11.347], [9.728, 3.36, 6.014], [9.26, 9.289, 10.483], [0.778, 8.046, 11.959], [7.892, 8.933, 8.37], [3.008, 1.006, 14.46], [4.562, 0.267, 6.443], [6.863, 2.815, 7.508], [5.916, 6.567, 11.302], [1.505, 9.089, 14.869], [4.51, 3.018, 12.403], [6.297, 7.269, 9.911], [1.737, 2.535, 6.109], [1.404, 1.349, 7.185], [3.181, 6.99, 6.688], [0.611, 6.409, 9.885], [0.522, 5.616, 8.518], [4.098, 9.515, 7.31], [10.04, 9.144, 11.916], [6.016, 7.714, 12.462], [2.936, 9.624, 8.461], [5.341, 8.984, 8.199], [10.031, 4.957, 6.139], [0.487, 10.456, 11.966], [1.696, 6.51, 6.287], [0.53, 1.464, 11.368], [3.182, 8.334, 10.674], [9.829, 0.17, 15.826], [3.284, 7.019, 8.323], [5.412, 4.876, 8.194], [2.37, 8.35, 12.087], [0.51, 1.571, 9.722], [4.531, 5.721, 11.334], [1.871, 3.975, 6.878], [1.774, 2.2, 11.99], [6.883, 3.196, 5.914], [3.0, 5.728, 11.936], [2.771, 9.924, 14.393], [3.531, 8.483, 6.187], [2.438, 4.698, 13.016], [0.426, 2.668, 5.153], [4.359, 4.468, 16.285], [5.512, 3.273, 8.308], [0.095, 1.511, 8.141], [9.632, 6.225, 10.528], [9.381, 5.309, 12.916], [1.869, 5.818, 10.754], [2.955, 7.072, 12.877], [6.562, 4.777, 5.784], [2.982, 9.631, 12.808], [9.579, 1.982, 11.917], [8.639, 10.139, 9.234], [9.449, 0.382, 8.043], [4.343, 6.039, 6.108], [8.344, 2.953, 5.306], [8.251, 2.229, 11.041], [5.511, 2.942, 9.871], [5.862, 5.048, 16.14], [0.892, 5.282, 6.979], [4.426, 1.811, 6.066], [4.299, 2.592, 7.49], [5.72, 2.302, 5.218], [7.729, 1.57, 23.204], [0.745, 7.966, 19.524], [2.476, 0.426, 23.624], [2.037, 5.607, 17.726], [4.228, 1.577, 23.204], [5.923, 9.35, 19.974], [4.198, 1.031, 16.404], [2.473, 5.68, 23.632], [0.726, 2.83, 21.625], [9.476, 8.12, 23.573], [6.043, 1.246, 15.425], [3.784, 4.381, 17.833], [4.126, 3.081, 19.426], [5.981, 0.426, 23.627], [5.2, 7.461, 17.931], [6.933, 2.238, 11.962], [10.704, 1.415, 18.522], [7.749, 3.059, 19.416], [7.687, 1.143, 19.131], [0.724, 5.355, 21.817], [4.224, 6.83, 23.201], [4.199, 8.531, 19.227], [9.477, 9.488, 22.095], [2.868, 2.764, 13.553], [7.78, 9.739, 19.347], [5.965, 3.847, 19.944], [9.498, 5.243, 17.188], [7.816, 8.859, 17.604], [9.474, 5.678, 23.634], [0.725, 1.573, 23.204], [5.977, 9.491, 22.098], [8.608, 3.244, 17.604], [5.976, 5.682, 23.631], [2.339, 9.365, 20.0], [2.206, 1.304, 16.81], [2.407, 4.276, 19.932], [7.728, 0.105, 21.806], [5.975, 2.868, 23.578], [9.477, 2.865, 23.587], [2.475, 9.494, 22.095], [2.473, 8.121, 23.567], [0.725, 8.081, 21.614], [7.727, 6.827, 23.204], [0.725, 0.108, 21.809], [9.476, 4.237, 22.112], [7.735, 2.828, 21.625], [5.972, 8.122, 23.573], [0.784, 6.199, 16.179], [4.227, 8.082, 21.615], [10.66, 6.311, 18.646], [0.818, 2.989, 19.553], [0.78, 3.958, 17.714], [2.623, 7.122, 18.888], [1.876, 0.248, 18.453], [9.494, 4.097, 15.495], [7.731, 8.077, 21.617], [4.225, 5.354, 21.818], [2.551, 1.754, 19.632], [4.229, 0.108, 21.811], [5.976, 4.242, 22.109], [2.478, 2.867, 23.579], [4.917, 2.011, 17.99], [0.774, 9.075, 17.855], [9.505, 3.855, 20.017], [0.724, 6.829, 23.201], [4.087, 3.108, 15.456], [6.928, 7.143, 16.999], [9.475, 0.421, 23.625], [9.59, 9.204, 19.997], [7.728, 5.354, 21.817], [2.473, 4.24, 22.108], [4.228, 2.83, 21.622], [4.117, 7.514, 15.523], [1.286, 3.137, 14.754], [8.827, 6.874, 15.782], [8.539, 3.794, 10.572], [0.532, 5.014, 14.344], [3.252, 5.633, 15.874], [4.888, 0.742, 11.031], [7.13, 3.219, 15.916], [7.851, 0.389, 15.617], [5.518, 9.594, 11.883], [10.361, 8.566, 16.035], [7.837, 5.767, 18.076], [7.867, 7.061, 13.775], [9.041, 8.699, 13.104], [6.404, 7.615, 15.123], [3.809, 10.019, 17.933], [4.11, 9.592, 15.285], [0.163, 2.229, 16.349]]}, "run_times": ["melt and quench of 2 cells with the learned potential PET-MAD, 64 runs (162 atoms): 2,066 to 5,110 s each on 4 vCPUs (AMD EPYC, Intel Xeon).", "r²SCAN relaxation in VASP, 114 runs (162 atoms): 1,235 to 19,064 s each on 16 vCPUs (AMD EPYC, Intel Xeon).", "HSE06 single point in VASP, 3 runs (162 atoms): 1,603 to 1,974 s each on 16 vCPUs (AMD EPYC)."]}